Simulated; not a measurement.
{"material": "amorphous P₂Si₂O₉ on GaN", "family": "amorphous insulators on GaN and silicon carbide", "design": {"channel": "GaN", "host": "P", "guest": "Si", "share": 0.5, "nitrogen": 0}, "what": "one cell of amorphous P₂Si₂O₉", "formula": "O81P18Si18", "method": "Quenched from the melt with the learned potential PET-MAD, which also gave the vibrations, and relaxed with its cell in r²SCAN (our DFT code). The gap with vibrations is from one snapshot, so its difference from the gap at rest is noisy. A gap is at Γ. It passes over one filled level for every 20 anions, and up to as many empty ones that are spread over fewer than ten atoms. The optical permittivity is from r²SCAN in VASP.", "check_against_measurements": {"summary": "Barriers for holes were compared with 18 photoemission values from three groups, mostly of simple oxides on GaN. A change of insulator within one group's values was 0.63 eV off, against 1.03 eV for predicting no change, but among the metal oxides alone it was hardly better than predicting no change. Barriers for electrons failed the same check (1.6 eV off, no better than no change), and oxynitrides, the interface's own dipole and the other properties are unchecked.", "properties": {"barrier for holes": {"bar": "missed, with an error in a change of 0.63 eV, where 0.5 was allowed and predicting no change gives 1.03", "least_change_taken_as_resolved": "0.65 eV"}}, "failed": {"barrier for electrons": "an error in a change of 1.63 eV, against a bar of 0.50 and 1.60 for predicting no change"}}, "known_limit": "Against 12 measured cases on GaN and SiC, ten of this method's conduction edges were within about 0.8 eV, as often high as low. MgO's was about 3 eV too low, and that of an oxide of Al and Ti 1.5 eV too high. So a change in the barrier for electrons between insulators was no better than predicting none.", "caveats": ["By our own rule, a cell is partly crystallised if its cations' strongest Bragg peak is over half a perfect crystal's. Glassy ones have 0.15 to 0.4 of it, and some lie between.", "The hybrid's gaps of these glasses can miss those of real films by about 2 eV either way. Silica's is 9.9 eV against a measured 8.9 (Afanas'ev and Stesmans, 2000), and MgO's barriers on GaN are 2.3 eV for holes and 0.1 for electrons, against a measured 1.2 and 2.8 (Supardan and colleagues, 2019)."], "quench_ps": 13.8, "partly_crystallised": false, "density_g_cm3": 1.997, "optical_permittivity_zz": 2.022, "gap_ev": {"r2scan": 4.871, "hse06": 5.984, "dielectric_dependent_pbe0": 9.336, "dielectric_dependent_pbe0_with_vibrations": 8.721}, "cations": {"P": {"anions_around": 4.0, "median_bond_angstrom": 1.558}, "Si": {"anions_around": 4.056, "median_bond_angstrom": 1.618}}, "largest_force_left_ev_angstrom": 0.046, "structure_from_learned_potential": {"lattice_angstrom": [[12.677, 0.0, 0.0], [0.0, 12.677, 0.0], [0.0, 0.0, 12.677]], "sites_fractional": [["O", 0.7309, 0.9188, 0.056], ["P", 0.0975, 0.2347, 0.1695], ["O", 0.2446, 0.1062, 0.98], ["O", 0.191, 0.2667, 0.8674], ["P", 0.801, 0.5084, 0.0146], ["O", 0.7056, 0.074, 0.1916], ["P", 0.7445, 0.6182, 0.8134], ["O", 0.5713, 0.9836, 0.3259], ["O", 0.3819, 0.2422, 0.3296], ["P", 0.8616, 0.9161, 0.3401], ["O", 0.1761, 0.7911, 0.5284], ["O", 0.14, 0.014, 0.442], ["O", 0.1733, 0.4001, 0.4572], ["O", 0.1771, 0.2427, 0.2633], ["O", 0.4881, 0.6146, 0.0916], ["O", 0.036, 0.1651, 0.5238], ["O", 0.5714, 0.9182, 0.9312], ["O", 0.738, 0.5085, 0.1208], ["Si", 0.7023, 0.5083, 0.4815], ["Si", 0.7839, 0.1013, 0.462], ["O", 0.965, 0.1703, 0.7197], ["O", 0.6532, 0.5636, 0.7423], ["O", 0.6756, 0.5986, 0.3923], ["O", 0.4575, 0.544, 0.6905], ["O", 0.1861, 0.0906, 0.6236], ["P", 0.1356, 0.8028, 0.7814], ["O", 0.9458, 0.8464, 0.3729], ["O", 0.8643, 0.0312, 0.3884], ["P", 0.9435, 0.1087, 0.6253], ["P", 0.1668, 0.2017, 0.9573], ["O", 0.495, 0.665, 0.4061], ["Si", 0.235, 0.9935, 0.6922], ["O", 0.7457, 0.8745, 0.3643], ["P", 0.9032, 0.6886, 0.111], ["Si", 0.8206, 0.4125, 0.1712], ["O", 0.8084, 0.7208, 0.1658], ["O", 0.5675, 0.0476, 0.7749], ["Si", 0.2674, 0.1905, 0.3366], ["O", 0.2249, 0.1893, 0.4594], ["O", 0.1695, 0.2609, 0.0704], ["O", 0.9617, 0.774, 0.0471], ["O", 0.1141, 0.7136, 0.7035], ["O", 0.5483, 0.9617, 0.1219], ["Si", 0.2926, 0.8422, 0.5217], ["O", 0.2424, 0.7803, 0.8326], ["Si", 0.284, 0.7973, 0.9586], ["O", 0.0526, 0.1495, 0.9594], ["Si", 0.7945, 0.0056, 0.1301], ["O", 0.9027, 0.4668, 0.2495], ["Si", 0.0086, 0.0697, 0.0505], ["Si", 0.3313, 0.035, 0.9158], ["O", 0.5699, 0.2838, 0.3254], ["O", 0.3879, 0.7625, 0.5383], ["O", 0.2762, 0.0651, 0.3065], ["O", 0.5748, 0.6833, 0.6036], ["Si", 0.6421, 0.9311, 0.4184], ["Si", 0.1046, 0.6965, 0.5732], ["O", 0.1512, 0.9117, 0.2668], ["O", 0.7202, 0.3982, 0.4221], ["O", 0.087, 0.5369, 0.3389], ["O", 0.4532, 0.3277, 0.1608], ["O", 0.9602, 0.995, 0.6083], ["Si", 0.9727, 0.5662, 0.286], ["O", 0.3081, 0.9298, 0.6124], ["O", 0.5281, 0.4988, 0.2981], ["O", 0.9792, 0.6881, 0.5572], ["O", 0.6416, 0.1035, 0.9629], ["O", 0.0489, 0.8085, 0.866], ["O", 0.1389, 0.9116, 0.7273], ["O", 0.9057, 0.624, 0.3764], ["P", 0.4772, 0.2582, 0.2477], ["Si", 0.583, 0.0436, 0.215], ["P", 0.5682, 0.6011, 0.3298], ["O", 0.6864, 0.0246, 0.4924], ["O", 0.8619, 0.9392, 0.2174], ["O", 0.4286, 0.7865, 0.1879], ["O", 0.1753, 0.7872, 0.0262], ["O", 0.8476, 0.6068, 0.7627], ["O", 0.5722, 0.8468, 0.4809], ["P", 0.3751, 0.5887, 0.0248], ["Si", 0.6958, 0.3031, 0.3418], ["P", 0.5124, 0.7184, 0.1492], ["O", 0.0495, 0.9543, 0.0197], ["O", 0.4035, 0.5146, 0.9413], ["O", 0.2873, 0.5792, 0.1], ["O", 0.2982, 0.901, 0.4068], ["O", 0.0694, 0.1133, 0.1579], ["O", 0.5946, 0.6829, 0.2384], ["O", 0.502, 0.1408, 0.2118], ["O", 0.8822, 0.0706, 0.0648], ["O", 0.804, 0.5549, 0.5423], ["O", 0.7423, 0.1972, 0.3912], ["O", 0.5945, 0.7782, 0.0699], ["O", 0.8627, 0.4038, 0.0444], ["P", 0.1092, 0.4943, 0.4557], ["P", 0.6117, 0.8956, 0.041], ["P", 0.5637, 0.5693, 0.6575], ["Si", 0.0616, 0.8319, 0.9958], ["O", 0.3707, 0.7104, 0.9747], ["O", 0.7527, 0.3241, 0.2282], ["O", 0.448, 0.0788, 0.9327], ["O", 0.9944, 0.4876, 0.5044], ["O", 0.745, 0.5095, 0.9108], ["O", 0.7044, 0.7079, 0.8737], ["O", 0.1577, 0.5907, 0.5211], ["P", 0.1429, 0.1164, 0.513], ["P", 0.2131, 0.9659, 0.3453], ["O", 0.2944, 0.0351, 0.7931], ["O", 0.3247, 0.9167, 0.9625], ["P", 0.5662, 0.0536, 0.8897], ["O", 0.8422, 0.1504, 0.5633], ["Si", 0.5094, 0.7404, 0.5088], ["Si", 0.9162, 0.5929, 0.4997], ["O", 0.8827, 0.6025, 0.0183], ["O", 0.608, 0.4945, 0.5665], ["O", 0.9924, 0.6382, 0.1808], ["O", 0.0041, 0.3005, 0.1808]]}, "structure_after_r2scan": {"lattice_angstrom": [[12.247, -0.238, -0.104], [-0.238, 12.827, 0.271], [-0.104, 0.271, 12.495]], "sites_fractional": [["O", 0.7186, 0.9111, 0.0689], ["P", 0.0902, 0.2381, 0.1501], ["O", 0.2426, 0.1396, 0.9638], ["O", 0.1749, 0.2924, 0.8414], ["P", 0.8084, 0.4951, 0.0372], ["O", 0.702, 0.0704, 0.1949], ["P", 0.7228, 0.599, 0.8373], ["O", 0.5652, 0.9773, 0.3384], ["O", 0.3909, 0.2629, 0.305], ["P", 0.8673, 0.9222, 0.3329], ["O", 0.175, 0.806, 0.5222], ["O", 0.1438, 0.0261, 0.4254], ["O", 0.208, 0.43, 0.4543], ["O", 0.1759, 0.2503, 0.2408], ["O", 0.4492, 0.6154, 0.1095], ["O", 0.0412, 0.1635, 0.5165], ["O", 0.5524, 0.9169, 0.9431], ["O", 0.7713, 0.4772, 0.1536], ["Si", 0.7023, 0.4856, 0.4983], ["Si", 0.7832, 0.0856, 0.4683], ["O", 0.9917, 0.1358, 0.7196], ["O", 0.618, 0.5443, 0.7762], ["O", 0.6624, 0.5718, 0.4063], ["O", 0.435, 0.5073, 0.6778], ["O", 0.2088, 0.095, 0.6044], ["P", 0.1299, 0.8163, 0.7805], ["O", 0.9539, 0.855, 0.369], ["O", 0.8648, 0.0337, 0.3833], ["P", 0.9579, 0.0896, 0.6194], ["P", 0.1546, 0.2229, 0.9325], ["O", 0.4776, 0.637, 0.4222], ["Si", 0.2468, 0.0005, 0.6862], ["O", 0.7468, 0.8748, 0.3492], ["P", 0.8919, 0.6909, 0.114], ["Si", 0.8841, 0.385, 0.1813], ["O", 0.7935, 0.7106, 0.1707], ["O", 0.566, 0.0485, 0.7827], ["Si", 0.2749, 0.2043, 0.3167], ["O", 0.2284, 0.2051, 0.4391], ["O", 0.1478, 0.2822, 0.0466], ["O", 0.9351, 0.7837, 0.04], ["O", 0.1105, 0.7287, 0.7036], ["O", 0.5332, 0.9556, 0.1347], ["Si", 0.2999, 0.8513, 0.5213], ["O", 0.2367, 0.7967, 0.8413], ["Si", 0.2697, 0.821, 0.9701], ["O", 0.0415, 0.1594, 0.9362], ["Si", 0.7861, 0.0093, 0.124], ["O", 0.9699, 0.4637, 0.2407], ["Si", 0.9976, 0.0759, 0.0286], ["Si", 0.3257, 0.0567, 0.9148], ["O", 0.5931, 0.2919, 0.2911], ["O", 0.3867, 0.7636, 0.5385], ["O", 0.2857, 0.0811, 0.293], ["O", 0.5643, 0.659, 0.6171], ["Si", 0.6451, 0.9126, 0.4199], ["Si", 0.1084, 0.706, 0.5735], ["O", 0.1648, 0.9199, 0.257], ["O", 0.7196, 0.3784, 0.4398], ["O", 0.1131, 0.5796, 0.3507], ["O", 0.4719, 0.3127, 0.1214], ["O", 0.972, 0.9811, 0.5901], ["Si", 0.9957, 0.5774, 0.2849], ["O", 0.3217, 0.9293, 0.6187], ["O", 0.4991, 0.4771, 0.3146], ["O", 0.9818, 0.6826, 0.5476], ["O", 0.6514, 0.0916, 0.9729], ["O", 0.0344, 0.8186, 0.8581], ["O", 0.1407, 0.9248, 0.7234], ["O", 0.9038, 0.6042, 0.3692], ["P", 0.4916, 0.2595, 0.2235], ["Si", 0.5764, 0.0382, 0.224], ["P", 0.5493, 0.5754, 0.3457], ["O", 0.6953, 0.994, 0.5043], ["O", 0.8713, 0.9524, 0.2089], ["O", 0.4196, 0.7777, 0.2245], ["O", 0.1554, 0.7986, 0.0316], ["O", 0.8223, 0.5855, 0.7769], ["O", 0.5839, 0.8141, 0.4761], ["P", 0.3665, 0.6201, 0.9994], ["Si", 0.7133, 0.2931, 0.3487], ["P", 0.4917, 0.7092, 0.1715], ["O", 0.0358, 0.9632, 0.0022], ["O", 0.4294, 0.5875, 0.9099], ["O", 0.2555, 0.5869, 0.0315], ["O", 0.311, 0.9227, 0.4091], ["O", 0.0651, 0.1195, 0.1369], ["O", 0.5795, 0.6585, 0.2514], ["O", 0.5, 0.1366, 0.2175], ["O", 0.8684, 0.0773, 0.0465], ["O", 0.8145, 0.5339, 0.5476], ["O", 0.7226, 0.1791, 0.4058], ["O", 0.5745, 0.7735, 0.0884], ["O", 0.8878, 0.401, 0.0433], ["P", 0.1367, 0.5164, 0.4621], ["P", 0.594, 0.8894, 0.0556], ["P", 0.5482, 0.5428, 0.6711], ["Si", 0.0411, 0.8403, 0.9891], ["O", 0.3706, 0.7525, 0.9967], ["O", 0.809, 0.3106, 0.2618], ["O", 0.4502, 0.0887, 0.9412], ["O", 0.017, 0.4887, 0.5037], ["O", 0.7288, 0.4981, 0.9443], ["O", 0.6917, 0.6915, 0.892], ["O", 0.1765, 0.6051, 0.5411], ["P", 0.1519, 0.1235, 0.4976], ["P", 0.2234, 0.9785, 0.3368], ["O", 0.3012, 0.0516, 0.7875], ["O", 0.2961, 0.9446, 0.9717], ["P", 0.5662, 0.0508, 0.8991], ["O", 0.8478, 0.1337, 0.5698], ["Si", 0.5045, 0.7181, 0.5161], ["Si", 0.9243, 0.5799, 0.4957], ["O", 0.8828, 0.5996, 0.0299], ["O", 0.6151, 0.4734, 0.5933], ["O", 0.9956, 0.6625, 0.1841], ["O", 0.9863, 0.2879, 0.1737]]}, "run_times": ["r²SCAN and HSE06 on the channel's crystal in our DFT code (4 atoms): 11 s on 16 vCPUs (Intel Xeon).", "melt, quench and vibrations of the glass with PET-MAD, 6 runs (117 atoms): 1,514 to 3,008 s each on 4 vCPUs (AMD EPYC, Intel Xeon).", "r²SCAN relaxation of the glass in our DFT code, 6 runs (117 atoms): 183 to 1,057 s each on 16 vCPUs (AMD EPYC).", "levels of the glass in our DFT code, once with HSE06 and twice with dielectric-dependent PBE0, 6 runs (117 atoms): 254 to 480 s each on 16 vCPUs (AMD EPYC).", "melt and quench of the insulator on the channel with PET-MAD, 10 runs (294 atoms): 775 to 1,729 s each on 16 vCPUs (AMD EPYC, Intel Xeon).", "r²SCAN relaxation of the stack in our DFT code, 10 runs (384 atoms): 437 to 1,149 s each on 16 vCPUs (AMD EPYC, Intel Xeon)."]}